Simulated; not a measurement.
{"defect": "interstitial C", "place": "1.7 Å into the amorphous InGaZnO₄ from interface 2, amorphous InGaZnO₄ over amorphous Al₂O₃", "stack": "amorphous Al₂O₃ on amorphous InGaZnO₄", "series": ["interstitial C in a stack of amorphous Al₂O₃ on amorphous InGaZnO₄, by its depth at interface 2, amorphous InGaZnO₄ over amorphous Al₂O₃"], "model": "The clean cell has 270 atoms and is 11.0 × 11.0 Å in the plane. It repeats 14 Å of amorphous InGaZnO₄ and 11 Å of amorphous Al₂O₃, with no vacuum. The periodic stack has 14 Å of amorphous InGaZnO₄ and 11 Å of amorphous Al₂O₃, with two abrupt interfaces and no hydrogen. Both glasses were melted and quenched together, with walls to keep their cations from mixing, on the learned potential NEP89, and then annealed on the learned potential PET-MAD, while a restraint kept the layers from polarising along the normal. This one was chosen from 8 that r²SCAN relaxed, by their energies, gaps, built-in fields and odd coordinations. r²SCAN aged it by keeping whichever of 630 local disturbances lowered it, and relaxed its atoms and its period at a fixed area. The disorder of so small a cell leaves a built-in field of about 0.4 V/nm in the amorphous InGaZnO₄, in r²SCAN. It is one model of many possible local structures.", "method": "Plane-wave PAW DFT in our DFT code, with waves that fade out about a cutoff of 510 eV and end at 561, the one k-point (¼, ¼, ¼) and 0.01 eV of Gaussian smearing. The meta-GGA r²SCAN and the screened hybrid HSE06 each relaxed all the atoms, at a fixed lattice. The learned potential PET-MAD, which knows no charge, relaxed 112 starts near this site and proposed 31 forms. Rough neutral single points, and then the relaxed states' orbitals, suggested which charges could be stable with the Fermi level between about -0.1 and 4.2 eV on HSE06's scale below. No charge past ±4 was tried, nor past ±2 in a cell that differs from the clean one only by an O atom or an added H. r²SCAN relaxed the likeliest forms, and some that were built by rule, with the charge +2, +1 or 0. In each charge that it held, it also relaxed any new form among the lowest two that another learned potential found from those forms and 32 or more distortions. That search had two rounds, whose starts and forms are counted together, repeats included. The second had more and other distortions, and handed up to twice as many forms to r²SCAN. In the end, in the model of the images, one Gaussian and its dipole were replaced, unless that gave a lower energy, by three Gaussian charges of either sign, at the defect's centre and 4 Å above and below it, which add up to its own and are fitted to the far atoms' potential. The forms were then ranked again. HSE06 relaxed the lowest of them and further starts, with the charge +2, +1 or 0. Each charge's lowest state was then solved again, in every functional, with a free spin and a search for lower electronic states. A charge counts only if it stays at the defect. Its periodic images are removed by this study's own solution of Komsa and Pasquarello's model, with a Gaussian charge and a fitted dipole between layers of calculated permittivity, lined up at the far atoms. As a check, HSE06 relaxed each state again in a cell of twice the area, without that search. A layer's band edges are calculated apart, in the same functional on a k-mesh, and lined up by the potential at its inner atoms. They are the bulk material's, and lack a thin layer's confinement, though a monolayer's are those of the lone sheet. A crystal's have r²SCAN's shift from spin–orbit coupling, which nothing else has, and a glass's lie in the tails of its bands. No energy has vibrations or temperature.", "known_errors": "Against 10 measured levels of dangling bonds at Si and SiC under SiO₂, HSE06 was 0.58 eV off on average (28% of the gap). That failed our check, as it did no better between like cases than predicting no change. On Si its +1/0 levels were on average 0.31 eV too low (28%), and its 0/−1 levels 0.13 eV too high (12%). On SiC those of a C adatom over a second-layer C, which may not be the measured centre, were 2.01 eV too high (62%). Against 46 measured levels of main-group defects in bulk crystals, placed in the middle of such stacks' channels, HSE06 gave a value for 43, and was 0.13 eV off on average (7% of the gap). That missed our marks, but beat predicting no change between like cases. Against 24 measured levels of transition metals placed likewise, HSE06 was 0.18 eV off on average (13% of the gap). That passed our check. Against 9 measured levels in insulators, which are less surely assigned, HSE06 gave a value for 7, and was 0.54 eV off on average (8% of the insulator's calculated gap), mostly too low. That missed our marks, but beat predicting no change between like cases. Against 36 measured valence offsets at insulators, HSE06 was 0.73 eV off on average (36% of their size), mostly too low. That missed our marks, but beat predicting no change between like cases. HSE06's isotropic hyperfine couplings were a median of 22% from 9 measured ones. That missed our marks, but beat predicting no change between like cases. This stack's HSE06 barrier for holes from amorphous InGaZnO₄ into amorphous Al₂O₃, as a mean over its interfaces, is 1.21 eV (127%) under one laboratory's measurement, and has the opposite sign, so which side's band edge is the higher is probably wrong here. A 4×4 k-mesh moved r²SCAN's formation energies of seven defects by up to 0.03 eV (about 1%) in a stack on Si that is 12 Å wide, and a Si vacancy's by 0.18 eV (about 5%) in one of 11 Å. The search for forms had one round unless the method says two, and it can miss a lower one, above all in a glass. After one round, a harder search put some charge over 0.1 eV lower in r²SCAN in 18 of 70 random defects, by 0.55 eV on average (19% of those formation energies) and up to 1.3. After two, a third round did so in 8 of 50 others, by 0.47 eV on average (23% of those formation energies) and up to 1.0. A state with fewer than two unpaired electrons had our DFT code's light search for lower electronic states, and its standard one lowered none of 180 such states. In 139 defects, VASP's r²SCAN levels on the same structures differed by 0.02 eV on average (0.8% of the first layer's HSE06 gap).", "notes": ["In HSE06 these atoms have left their sites in the clean stack, by up to 3.0 Å: in charge +2, O128. The energies and levels of such a charge include that rearrangement.", "In HSE06's charge +2 the added atom has pushed one of the stack's own over 2 Å away. The place given is the added atom's, and the trap may lie several Å from it.", "A level within about 1 eV of an edge of amorphous InGaZnO₄ may be that of a carrier which the glass traps by itself, beside the defect.", "In HSE06 the valence band of amorphous Al₂O₃ reaches into the gap of amorphous InGaZnO₄, to 0.11 eV, so a level or a Fermi level under that lies in that band.", "At a level outside the gap of amorphous InGaZnO₄, one of the two charges would in time give its carrier to those bands. It stays at the defect here, since this thin cell's gap is wider or its own atoms hold it.", "In the cell of twice the area, the stack rearranged far from the defect in charge +2, so that gives no check."], "conventions": "Edges, levels and orbitals count from each functional's own valence edge of amorphous InGaZnO₄, where that layer comes nearest to the defect. A formation energy has the Fermi level there, and exchanges atoms with graphite. A solid element has its r²SCAN structure, a dense k-mesh, and no spin unless it's Cr, Mn, Fe, Co or Ni. Atoms keep their numbers in the clean stack. The near atoms' places count from the defect's centre, with z across the layers. Each is at its periodic image nearest that, so a bond may cross the cell's edge. An IAO charge is an atom's charge in our DFT code's intrinsic atomic orbitals. A distortion includes any shift of whole layers against each other, which so small a cell can exaggerate.", "band_edges_eV": {"HSE06": {"amorphous InGaZnO₄": {"valence": 0.0, "conduction": 2.62}, "amorphous Al₂O₃": {"valence": 0.11, "conduction": 5.55}}, "HISS": {"amorphous InGaZnO₄": {"valence": 0.0, "conduction": 3.55}, "amorphous Al₂O₃": {"valence": 0.05, "conduction": 6.55}}, "TASK": {"amorphous InGaZnO₄": {"valence": 0.0, "conduction": 2.47}, "amorphous Al₂O₃": {"valence": 0.01, "conduction": 6.12}}, "r²SCAN": {"amorphous InGaZnO₄": {"valence": 0.0, "conduction": 1.51}, "amorphous Al₂O₃": {"valence": 0.08, "conduction": 4.46}}}, "lowest held charges as the Fermi level rises through the gap of amorphous InGaZnO₄": {"HSE06": ["+2"], "HISS": ["+2"], "TASK": ["+2", "+1"], "r²SCAN": ["+2"]}, "charge_transition_levels": [{"charges": "+2/+1", "eV": {"HSE06": 3.36, "HISS": 4.1, "TASK": 2.18, "r²SCAN": 2.36}, "against amorphous InGaZnO₄": {"over the conduction edge": ["HSE06", "HISS", "r²SCAN"], "in the gap": ["TASK"]}, "in_HSE06": {"both_charges_can_be_the_lowest": false, "note": "The two charges differ in their bonds, so the distortion and any relaxation energy include that rebonding, which may have a barrier.", "from the edges of amorphous InGaZnO₄, eV": {"over_valence": 3.36, "under_conduction": -0.74}, "from the edges of amorphous Al₂O₃, eV": {"over_valence": 3.25, "under_conduction": 2.19}, "at the fixed atoms of charge +1": {"vertical_level_eV": 1.42, "relaxation_energy_eV": 1.94}}}, {"charges": "+2/0", "eV": {"HSE06": 3.25, "HISS": 3.92, "TASK": 2.33, "r²SCAN": 2.32}, "against amorphous InGaZnO₄": {"over the conduction edge": ["HSE06", "HISS", "r²SCAN"], "in the gap": ["TASK"]}, "in_HSE06": {"both_charges_can_be_the_lowest": true, "note": "The two charges differ in their bonds, so the distortion and any relaxation energy include that rebonding, which may have a barrier.", "from the edges of amorphous InGaZnO₄, eV": {"over_valence": 3.25, "under_conduction": -0.63}, "from the edges of amorphous Al₂O₃, eV": {"over_valence": 3.14, "under_conduction": 2.3}}}, {"charges": "+1/0", "eV": {"HSE06": 3.14, "HISS": 3.74, "TASK": 2.48, "r²SCAN": 2.28}, "against amorphous InGaZnO₄": {"over the conduction edge": ["HSE06", "HISS", "TASK", "r²SCAN"]}, "in_HSE06": {"both_charges_can_be_the_lowest": false, "from the edges of amorphous InGaZnO₄, eV": {"over_valence": 3.14, "under_conduction": -0.51}, "from the edges of amorphous Al₂O₃, eV": {"over_valence": 3.02, "under_conduction": 2.41}, "at the fixed atoms of charge 0": {"vertical_level_eV": 1.93, "relaxation_energy_eV": 1.21}, "eV in a cell of twice the area": 3.13}}], "U = E(q+1) + E(q−1) − 2E(q), in eV, by q": {"+1": {"HSE06": -0.22, "HISS": -0.37, "TASK": 0.3, "r²SCAN": -0.08}}, "charge_states": [{"charge": "+2", "formation_energy_eV": {"HSE06": -3.44, "HISS": -4.83, "r²SCAN": -1.43}, "in_HSE06": {"net_spin_moment_mu_B": 0, "atoms": [{"atom": "C271", "bonds_angstrom": {"O93": 1.254, "O128": 1.259, "Ga9": 1.922}, "bond_angles_degrees": [112.9, 122.0, 124.8], "iao_charge": 0.33}, {"atom": "Ga9", "bonds_angstrom": {"O92": 1.833, "O252": 1.849, "O97": 1.875, "C271": 1.922}, "bond_angles_degrees": [100.6, 102.7, 104.5, 105.3, 112.6, 128.1], "iao_charge": 0.97, "iao_charge_in_the_clean_stack": 1.07}, {"atom": "O89", "bonds_angstrom": {"Al160": 1.761, "Al143": 1.944, "Ga5": 1.969}, "bond_angles_degrees": [102.2, 115.6, 128.8], "iao_charge": -0.85, "iao_charge_in_the_clean_stack": -0.79}, {"atom": "O93", "bonds_angstrom": {"C271": 1.254, "Zn48": 1.968, "Zn45": 2.272}, "bond_angles_degrees": [101.0, 116.0, 140.7], "iao_charge": -0.63, "iao_charge_in_the_clean_stack": -0.95}, {"atom": "O128", "bonds_angstrom": {"C271": 1.259, "In26": 2.183}, "bond_angles_degrees": [114.9], "iao_charge": -0.5, "iao_charge_in_the_clean_stack": -1.12}, {"atom": "Ga17", "bonds_angstrom": {"O64": 1.802, "O95": 1.838, "O243": 1.848, "O238": 1.965}, "bond_angles_degrees": [89.7, 96.3, 111.3, 116.3, 118.7, 121.2], "iao_charge": 1.06, "iao_charge_in_the_clean_stack": 1.06}, {"atom": "O131", "bonds_angstrom": {"Zn45": 1.818, "Ga19": 1.823, "In22": 2.125}, "bond_angles_degrees": [111.1, 113.3, 131.6], "iao_charge": -0.96, "iao_charge_in_the_clean_stack": -0.95}, {"atom": "In22", "bonds_angstrom": {"O231": 2.036, "O203": 2.089, "O131": 2.125, "O64": 2.156, "O77": 2.215}, "iao_charge": 1.24, "iao_charge_in_the_clean_stack": 1.23}], "new_bonds_angstrom": {"Ga9–O252": 1.85, "Ga9–C271": 1.92, "In21–O72": 2.33, "In26–O87": 2.38, "In26–O128": 2.18, "In39–O117": 2.29, "Zn45–O93": 2.27, "Zn48–O67": 1.97, "Zn49–O88": 2.08, "Zn51–O116": 2.25, "Zn57–O247": 2.11, "O93–C271": 1.25, "O128–C271": 1.26, "Al162–O239": 2.02, "Al170–O222": 1.77, "Al187–O249": 1.78}, "broken_bonds_angstrom": {"Ga9–O89": 3.04, "Ga9–O93": 2.83, "Ga9–O128": 2.68, "Ga17–O131": 3.0, "In22–O65": 2.88, "In26–O93": 3.36, "In26–O214": 2.61, "In39–O72": 3.12, "Zn45–O128": 4.38, "Zn46–O92": 2.77, "Zn48–O247": 2.55, "Zn50–O243": 2.79, "Zn51–O128": 3.9, "O88–Al155": 3.18, "O97–Al187": 2.92, "Al159–O249": 2.34, "Al165–O222": 3.02, "Al170–O252": 3.47}, "largest_move_of_a_host_atom_angstrom": {"within 5 Å": 2.99, "beyond": 0.61}, "included_correction_for_periodic_images_eV": 0.48, "near_atoms_angstrom": {"C271": [-0.1, -0.71, -0.6], "O93": [-0.38, -0.82, 0.62], "O128": [0.32, 0.37, -1.09], "Zn48": [-0.6, 0.86, 1.61], "In26": [2.25, 1.05, -0.32], "O76": [0.69, 2.27, 0.89], "Ga9": [-0.06, -2.17, -1.85], "O121": [-2.7, 0.51, 1.16], "O198": [2.85, -0.77, 0.58], "O247": [0.57, -0.86, 3.08], "Zn45": [-0.26, -2.32, 2.32], "Ga5": [-3.32, 0.2, -0.66], "O89": [-2.58, -0.53, -2.33], "O69": [2.96, -0.22, -2.04], "O214": [1.25, 2.71, -2.07], "Zn51": [2.59, -2.58, 0.08], "O252": [1.45, -3.14, -1.39], "O97": [0.44, -1.4, -3.49], "O96": [-3.29, -1.95, -0.53], "O131": [-1.53, -3.43, 1.65], "O92": [-1.44, -3.24, -2.39], "Ga19": [-3.13, -3.1, 0.84], "Al160": [-2.49, 0.6, -3.68], "Al143": [-3.25, -2.36, -2.32], "O243": [-2.63, -1.18, 3.67], "O77": [0.01, 5.28, 0.98], "O238": [-4.35, -2.59, 2.16], "O231": [-2.87, 4.2, 2.61], "Ga17": [-3.44, -2.83, 3.89], "In22": [-1.45, -5.33, 2.59], "O203": [-0.18, 4.92, 4.07], "O64": [-2.41, -4.27, 4.21], "O95": [-4.96, -2.86, 4.92]}}, "higher_forms_without_the_electronic_search": {"r²SCAN": [{"eV_higher": 0.05, "net_spin_moment_mu_B": 0, "new_bonds_angstrom": {"Ga5–O93": 2.14, "Ga9–C271": 1.92, "In26–O87": 2.36, "In26–O128": 2.27, "Zn45–O242": 2.26, "Zn48–O67": 2.05, "O82–Al176": 2.1, "O93–C271": 1.26, "O128–C271": 1.27, "Al170–O222": 2.06, "Al187–O249": 1.84}, "broken_bonds_angstrom": {"Ga5–O89": 2.58, "Ga9–O93": 2.71, "Ga9–O128": 2.85, "Ga17–O131": 3.13, "In26–O93": 3.48, "In30–O242": 3.46, "Zn45–O128": 3.26, "Zn46–O92": 2.52, "O82–Al149": 2.69, "O97–Al187": 2.78, "Al159–O249": 2.3, "Al165–O222": 2.97}}, {"eV_higher": 0.15, "net_spin_moment_mu_B": 0, "new_bonds_angstrom": {"Ga5–O93": 2.11, "Ga9–O252": 1.84, "Ga9–C271": 1.93, "In26–O87": 2.35, "In26–O128": 2.22, "O73–Al181": 2.13, "O86–Al185": 2.21, "O93–C271": 1.25, "O128–C271": 1.28, "Al162–O239": 2.03, "Al170–O222": 1.77, "Al187–O249": 1.8}, "broken_bonds_angstrom": {"Ga9–O89": 2.82, "Ga9–O93": 2.91, "Ga9–O128": 2.66, "Ga17–O131": 3.12, "In26–O93": 3.42, "In30–O242": 3.19, "Zn45–O128": 3.24, "Zn46–O92": 2.91, "O97–Al187": 3.07, "Al165–O222": 3.07, "Al170–O252": 3.16}}, {"eV_higher": 0.19, "net_spin_moment_mu_B": 0, "new_bonds_angstrom": {"Ga5–O93": 2.16, "Ga9–C271": 1.92, "In26–O87": 2.37, "In26–O128": 2.31, "In39–O117": 2.29, "Zn48–O67": 2.04, "O93–C271": 1.26, "O128–C271": 1.27, "Al170–O222": 2.08, "Al187–O249": 1.84}, "broken_bonds_angstrom": {"Ga5–O89": 2.55, "Ga9–O93": 2.71, "Ga9–O128": 2.86, "Ga17–O131": 3.11, "In26–O93": 3.45, "In39–O72": 3.05, "Zn45–O128": 3.02, "Zn46–O92": 2.63, "O97–Al187": 2.77, "Al165–O222": 2.98}}, {"eV_higher": 0.27, "net_spin_moment_mu_B": 0, "new_bonds_angstrom": {"In26–O87": 2.4, "In26–C271": 2.24, "In33–O242": 2.45, "Zn48–O67": 2.04, "O82–Al176": 2.11, "O93–C271": 1.24, "O128–C271": 1.33, "Al170–O222": 2.1, "Al187–O249": 1.84}, "broken_bonds_angstrom": {"Ga9–O93": 2.61, "Ga17–O131": 3.03, "In26–O93": 3.08, "In30–O242": 3.44, "Zn45–O128": 3.13, "Zn46–O92": 2.52, "Zn48–O93": 2.32, "O82–Al149": 2.69, "O97–Al187": 2.85, "Al159–O249": 2.31, "Al165–O222": 2.91}}, {"eV_higher": 0.64, "net_spin_moment_mu_B": 0, "new_bonds_angstrom": {"Ga5–O93": 2.02, "Ga9–Zn45": 2.45, "Ga9–O252": 1.88, "In26–O128": 2.47, "In37–O218": 2.35, "In39–O117": 2.22, "Zn49–O88": 2.16, "Zn51–O116": 2.13, "O89–C271": 1.3, "O93–C271": 1.27, "O128–Al170": 2.06, "O128–C271": 1.28, "Al170–O222": 1.87}, "broken_bonds_angstrom": {"Ga5–O89": 2.85, "Ga9–O89": 3.24, "Ga9–O93": 3.28, "Ga9–O97": 3.15, "Ga9–O128": 2.64, "In22–O65": 3.2, "In26–O93": 3.51, "In27–O198": 3.25, "In37–O100": 3.03, "In39–O72": 3.23, "Zn45–O128": 3.91, "Zn46–O92": 2.72, "Zn51–O128": 3.59, "O89–Al143": 2.65, "Al165–O222": 2.96, "Al170–O252": 2.64}}, {"eV_higher": 0.98, "net_spin_moment_mu_B": 0, "new_bonds_angstrom": {"In26–O87": 2.3, "In26–C271": 2.16, "In37–O218": 2.37, "In39–O117": 2.21, "O93–C271": 1.22, "Al187–O249": 1.86, "O214–C271": 1.36}, "broken_bonds_angstrom": {"Ga9–O93": 2.66, "In22–O65": 2.96, "In26–O76": 2.99, "In26–O93": 3.14, "In26–O214": 2.84, "In37–O100": 3.12, "In39–O72": 3.2, "Zn46–O92": 2.67, "Zn48–O93": 2.35, "O97–Al187": 2.84, "Al148–O214": 2.88, "Al165–O222": 2.91}}]}}, {"charge": "+1", "formation_energy_eV": {"HSE06": -0.07, "HISS": -0.73, "r²SCAN": 0.93}, "in_HSE06": {"net_spin_moment_mu_B": 1, "atoms": [{"atom": "C271", "bonds_angstrom": {"O93": 1.325, "O128": 1.392, "Zn48": 2.046, "In26": 2.357}, "bond_angles_degrees": [92.5, 107.1, 108.3, 111.1, 115.4, 121.8], "iao_charge": -0.1}, {"atom": "Ga17", "bonds_angstrom": {"O64": 1.796, "O243": 1.845, "O95": 1.853, "O238": 1.964}, "bond_angles_degrees": [90.9, 96.4, 109.4, 110.1, 118.8, 126.5], "iao_charge": 1.06, "iao_charge_in_the_clean_stack": 1.06}, {"atom": "O131", "bonds_angstrom": {"Ga19": 1.814, "Zn45": 1.835, "In22": 2.147}, "bond_angles_degrees": [104.6, 119.3, 133.1], "iao_charge": -0.98, "iao_charge_in_the_clean_stack": -0.95}, {"atom": "In26", "bonds_angstrom": {"O80": 2.089, "O69": 2.171, "O198": 2.182, "C271": 2.357, "O214": 2.388, "O76": 2.401}, "iao_charge": 1.1, "iao_charge_in_the_clean_stack": 1.21}, {"atom": "O93", "bonds_angstrom": {"C271": 1.325, "Ga9": 1.915}, "bond_angles_degrees": [98.7], "iao_charge": -0.5, "iao_charge_in_the_clean_stack": -0.95}, {"atom": "Zn46", "bonds_angstrom": {"O114": 1.889, "O65": 1.909, "O136": 2.023}, "bond_angles_degrees": [93.8, 123.9, 130.7], "iao_charge": 1.53, "iao_charge_in_the_clean_stack": 1.54}, {"atom": "O92", "bonds_angstrom": {"Al187": 1.79, "Ga9": 1.88, "Al143": 2.009}, "bond_angles_degrees": [88.0, 111.9, 123.3], "iao_charge": -0.88, "iao_charge_in_the_clean_stack": -0.93}, {"atom": "Zn48", "bonds_angstrom": {"O67": 1.999, "C271": 2.046, "O76": 2.114, "O247": 2.139}, "bond_angles_degrees": [88.4, 88.8, 92.3, 98.1, 123.9, 171.4], "iao_charge": 1.48, "iao_charge_in_the_clean_stack": 1.52}], "new_bonds_angstrom": {"In26–C271": 2.36, "Zn48–O67": 2.0, "Zn48–C271": 2.05, "O82–Al176": 2.12, "O93–C271": 1.32, "O128–C271": 1.39, "O139–Al141": 2.12, "Al170–O222": 2.16, "Al187–O249": 1.87}, "broken_bonds_angstrom": {"Ga17–O131": 2.79, "In26–O93": 3.09, "Zn46–O92": 2.57, "Zn48–O93": 2.76, "O82–Al149": 2.61, "O97–Al187": 2.7, "Al165–O222": 2.82}, "largest_move_of_a_host_atom_angstrom": {"within 5 Å": 0.95, "beyond": 0.62}, "hirshfeld_spins": {"C271": 0.34, "O93": 0.16, "In26": 0.12, "Zn48": 0.1}, "hyperfine_couplings_MHz": [{"atom": "In26", "isotope": "In-115", "isotropic": 1752.1, "principal_values": [1707.2, 1710.9, 1838.3]}, {"atom": "Zn48", "isotope": "Zn-67", "isotropic": 216.0, "principal_values": [208.2, 208.4, 231.3]}, {"atom": "C271", "isotope": "C-13", "isotropic": 35.7, "principal_values": [-14.0, -10.8, 132.0]}, {"atom": "O93", "isotope": "O-17", "isotropic": -14.9, "principal_values": [-68.3, 11.0, 12.6]}], "localised_orbitals": [{"eV": 1.96, "spin": "up", "filling": 1.0, "share_on_the_near_atoms": 0.95, "largest_shares": {"C271": 0.35, "O93": 0.15, "O128": 0.1, "In26": 0.09}}, {"eV": 3.94, "spin": "down", "filling": 0.0, "share_on_the_near_atoms": 0.82, "largest_shares": {"C271": 0.25, "In26": 0.13, "O93": 0.1, "Zn48": 0.09}}], "included_correction_for_periodic_images_eV": 0.08, "near_atoms_angstrom": {"C271": [0.04, -0.09, -0.06], "O93": [-0.85, 0.26, -0.98], "O128": [0.14, -1.48, -0.11], "Zn48": [-0.41, 0.9, 1.67], "In26": [2.06, 1.09, -0.34], "Ga9": [-0.97, -1.4, -1.92], "O76": [0.65, 2.57, 0.92], "Zn45": [-0.08, -2.17, 1.94], "Zn51": [2.09, -2.11, -0.22], "O247": [0.48, -0.64, 2.87], "O121": [-2.7, 0.5, 1.25], "O198": [3.03, -0.64, 0.56], "Ga5": [-3.27, 0.22, -0.57], "O214": [1.19, 2.58, -1.99], "O69": [2.96, 0.03, -2.01], "O97": [0.16, -1.34, -3.38], "O96": [-3.18, -1.84, -0.59], "O67": [-1.11, 1.74, 3.34], "O131": [-1.63, -3.14, 1.82], "O92": [-1.54, -3.16, -2.25], "O80": [3.42, 2.65, -0.59], "Ga19": [-3.14, -2.95, 0.83], "O114": [-1.49, 4.26, -1.51], "Al143": [-3.42, -2.45, -2.38], "O243": [-2.8, -0.97, 3.87], "Al187": [-0.68, -3.9, -3.64], "O238": [-4.34, -2.43, 2.18], "Zn46": [-2.45, -5.2, -0.97], "Ga17": [-3.44, -2.7, 3.9], "O65": [-3.32, -4.79, 0.68], "In22": [-1.62, -5.2, 2.42], "O136": [-3.87, -4.31, -2.1], "O64": [-2.48, -4.19, 4.16], "O95": [-4.99, -2.78, 4.92]}}, "change of HSE06's formation energy in a cell of twice the area, eV": 0.01, "higher_forms_without_the_electronic_search": {"r²SCAN": [{"eV_higher": 0.58, "net_spin_moment_mu_B": 1, "new_bonds_angstrom": {"Ga9–C271": 2.21, "In26–O87": 2.5, "In26–C271": 2.33, "Zn48–O67": 2.01, "O93–C271": 1.2, "Al170–O222": 2.12, "Al187–O249": 1.89}, "broken_bonds_angstrom": {"Ga9–O93": 2.78, "In26–O93": 3.07, "O97–Al187": 2.59, "Al165–O222": 2.81}}, {"eV_higher": 0.93, "net_spin_moment_mu_B": 1, "new_bonds_angstrom": {"Ga9–O96": 1.95, "Ga9–C271": 2.09, "In26–O87": 2.39, "In39–O117": 2.3, "Zn48–O67": 2.04, "Zn48–C271": 2.1, "O93–C271": 1.2, "Al170–O222": 2.11}, "broken_bonds_angstrom": {"Ga5–O96": 2.41, "Ga9–O93": 2.68, "Ga9–O97": 2.75, "In39–O72": 3.11, "Zn48–O93": 2.94, "Al165–O222": 2.7}}]}}, {"charge": "0", "formation_energy_eV": {"HSE06": 3.06, "HISS": 3.01, "r²SCAN": 3.21}, "in_HSE06": {"net_spin_moment_mu_B": 0, "atoms": [{"atom": "C271", "bonds_angstrom": {"O93": 1.405, "O128": 1.481, "Zn48": 1.965, "In26": 2.254}, "bond_angles_degrees": [100.3, 101.5, 107.0, 110.8, 115.2, 122.8], "iao_charge": -0.31}, {"atom": "Ga5", "bonds_angstrom": {"O121": 1.907, "O257": 1.915, "O135": 1.922, "O96": 2.125, "O93": 2.13}, "iao_charge": 1.09, "iao_charge_in_the_clean_stack": 1.09}, {"atom": "O89", "bonds_angstrom": {"Al160": 1.774, "Al143": 1.903, "Ga9": 1.947}, "bond_angles_degrees": [89.6, 120.7, 141.7], "iao_charge": -0.85, "iao_charge_in_the_clean_stack": -0.79}, {"atom": "Ga17", "bonds_angstrom": {"O64": 1.798, "O243": 1.848, "O95": 1.865, "O238": 1.959}, "bond_angles_degrees": [91.5, 95.4, 107.6, 107.7, 120.9, 128.4], "iao_charge": 1.06, "iao_charge_in_the_clean_stack": 1.06}, {"atom": "O131", "bonds_angstrom": {"Ga19": 1.824, "Zn45": 1.85, "In22": 2.158}, "bond_angles_degrees": [103.6, 118.3, 130.0], "iao_charge": -0.98, "iao_charge_in_the_clean_stack": -0.95}, {"atom": "In26", "bonds_angstrom": {"O80": 2.128, "O69": 2.182, "O198": 2.252, "C271": 2.254, "O214": 2.374}, "iao_charge": 1.01, "iao_charge_in_the_clean_stack": 1.21}, {"atom": "O93", "bonds_angstrom": {"C271": 1.405, "Ga9": 1.893, "Ga5": 2.13}, "bond_angles_degrees": [98.5, 98.8, 127.2], "iao_charge": -0.55, "iao_charge_in_the_clean_stack": -0.95}, {"atom": "Zn48", "bonds_angstrom": {"C271": 1.965, "O67": 1.991, "O76": 2.138}, "bond_angles_degrees": [90.4, 95.3, 173.9], "iao_charge": 1.4, "iao_charge_in_the_clean_stack": 1.52}], "new_bonds_angstrom": {"Ga5–O93": 2.13, "In26–C271": 2.25, "Zn48–O67": 1.99, "Zn48–C271": 1.96, "Zn57–O247": 2.11, "O82–Al176": 2.14, "O93–C271": 1.41, "O128–C271": 1.48, "O139–Al141": 2.13, "Al187–O249": 1.89}, "broken_bonds_angstrom": {"Ga5–O89": 2.44, "Ga17–O131": 2.64, "In26–O93": 3.12, "Zn48–O93": 2.73, "Zn48–O247": 2.37, "O82–Al149": 2.58, "O97–Al187": 2.68, "Al165–O222": 2.69}, "largest_move_of_a_host_atom_angstrom": {"within 5 Å": 1.0, "beyond": 0.58}, "localised_orbitals": [{"eV": 2.38, "spin": "both", "filling": 1.0, "share_on_the_near_atoms": 0.95, "largest_shares": {"C271": 0.34, "O93": 0.12, "In26": 0.11, "Zn48": 0.11}}], "included_correction_for_periodic_images_eV": 0.0, "near_atoms_angstrom": {"C271": [0.0, 0.0, 0.0], "O93": [-1.04, 0.23, -0.92], "O128": [0.14, -1.47, -0.08], "Zn48": [-0.48, 0.93, 1.66], "In26": [1.96, 1.01, -0.48], "Ga9": [-0.97, -1.41, -1.85], "Zn45": [-0.12, -2.11, 1.87], "O76": [0.53, 2.69, 0.98], "Zn51": [2.06, -2.09, -0.22], "O121": [-2.75, 0.56, 1.33], "O247": [0.53, -0.75, 2.99], "Ga5": [-3.13, 0.29, -0.52], "O198": [3.1, -0.65, 0.52], "O214": [1.17, 2.63, -2.04], "O97": [0.17, -1.35, -3.33], "O69": [3.02, -0.02, -2.08], "O96": [-3.14, -1.83, -0.59], "O89": [-2.6, -0.73, -2.66], "O67": [-1.12, 1.74, 3.36], "O131": [-1.71, -3.06, 1.9], "O135": [-3.29, 2.1, -1.14], "O80": [3.38, 2.59, -0.61], "Ga19": [-3.18, -2.93, 0.83], "Al160": [-2.54, 0.61, -3.81], "Al143": [-3.43, -2.42, -2.38], "O243": [-2.85, -0.93, 3.9], "O257": [-5.04, 0.32, -0.46], "O238": [-4.37, -2.41, 2.18], "Ga17": [-3.43, -2.68, 3.88], "In22": [-1.63, -5.16, 2.4], "O64": [-2.47, -4.18, 4.17], "O95": [-4.97, -2.78, 4.92]}}, "change of HSE06's formation energy in a cell of twice the area, eV": 0.0, "higher_forms_without_the_electronic_search": {"HSE06": [{"eV_higher": 0.25, "net_spin_moment_mu_B": 0, "new_bonds_angstrom": {"Ga5–O93": 2.29, "Ga9–C271": 2.01, "In26–C271": 2.26, "Zn48–O67": 2.04, "O82–Al176": 2.16, "O93–C271": 1.25, "Al187–O249": 2.11}, "broken_bonds_angstrom": {"Ga9–O93": 2.65, "In26–O93": 3.06, "O82–Al149": 2.57, "Al165–O222": 2.61}}], "r²SCAN": [{"eV_higher": 0.09, "net_spin_moment_mu_B": 0, "new_bonds_angstrom": {"Ga5–O93": 2.29, "Ga9–C271": 2.01, "In26–C271": 2.27, "Zn48–O67": 2.04, "O93–C271": 1.26, "Al187–O249": 2.13}, "broken_bonds_angstrom": {"Ga9–O93": 2.65, "In26–O93": 3.07, "Al165–O222": 2.62}}, {"eV_higher": 0.17, "net_spin_moment_mu_B": 0, "new_bonds_angstrom": {"Ga9–O96": 1.96, "Ga9–C271": 1.96, "In26–O87": 2.43, "In39–O117": 2.36, "Zn48–C271": 2.05, "O93–C271": 1.25, "Al170–O222": 2.1}, "broken_bonds_angstrom": {"Ga5–O96": 2.39, "Ga9–O89": 2.46, "Ga9–O93": 2.7, "Ga9–O97": 2.9, "In39–O72": 3.1, "Zn48–O93": 2.91, "Al165–O222": 2.7}}]}}], "agreement_of_the_functionals": {"formation_energies_of_one_sign": "2 of 3"}, "run_times": ["r²SCAN relaxation in our DFT code (270 atoms): 71 s on 16 vCPUs (AMD EPYC).", "search of the defect's forms with the learned potential PET-MAD, 2 runs (271 atoms): 838 to 1,390 s each on 16 vCPUs (AMD EPYC).", "r²SCAN single point with a search for lower states in our DFT code (270 atoms): 135 s on 16 vCPUs (AMD EPYC).", "r²SCAN rough single points on the proposed forms in our DFT code, 8 runs (271 atoms): 135 to 185 s each on 16 vCPUs (AMD EPYC 9755, Intel Xeon 6975P-C).", "r²SCAN relaxation in our DFT code, 23 runs (270 to 271 atoms): 12 to 31 s each on one H100.", "relaxations with a learned potential, and not DFT, 6 runs (271 atoms): 11 to 25 s each on one shared H100.", "r²SCAN single point with a search for lower states in our DFT code, 4 runs (271 atoms): 13 to 18 s each on one H100.", "HSE06 relaxation in our DFT code (270 atoms): 19 s on one H200.", "HSE06 single point with a search for lower states in our DFT code (270 atoms): 35 s on one H200.", "HSE06 relaxation in our DFT code, 8 runs (271 to 541 atoms): 20 to 98 s each on one H100.", "HSE06 single point with a search for lower states in our DFT code, 5 runs (271 atoms): 39 to 55 s each on one H100.", "HISS single point with a search for lower states in our DFT code, 4 runs (270 to 271 atoms): 57 to 63 s each on one H100.", "TASK single point with a search for lower states in our DFT code, 3 runs (271 atoms): 14 to 21 s each on one H100.", "TASK single point with a search for lower states in our DFT code (270 atoms): 129 s on 16 vCPUs (AMD EPYC).", "HSE06 relaxation in our DFT code (540 atoms): 555 s on 60 vCPUs (Intel Xeon)."]}